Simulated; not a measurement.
{"what": "Modifying a surface, as before an etch: OH replaced by Cl, on a rearranged form of amorphous SiO₂ with OH", "coverage": "6 exchanges in the cell, which is 4.1 per nm²", "series": "The coverage changes, through 1, 2, 4 and 6 in the cell.", "method": "Plane-wave PAW DFT in our DFT code, with a smooth cutoff centred on 570 eV, a Γ-centred 2×2 mesh, a dipole correction, and Gaussian smearing of 0.02 eV, extrapolated to zero. Slabs and gases were relaxed in r²SCAN+rVV10. RPBE, rev-vdW-DF2 and HSE06 are single points on the r²SCAN+rVV10 structures and lattice, and of those only rev-vdW-DF2 has dispersion. The cell keeps the untreated lattice, so a modified layer can be strained. Energies have no zero-point, thermal or spin–orbit terms, and none is a barrier. Each slab's energy had a search for lower electronic states, spin-polarised ones included (a lighter one in HSE06). Each gas is the lowest of a few shapes, in each functional's own lowest spin, which needn't be the measured ground state.", "starting_surface": "H₁₂O₆₀Si₂₉, over 145.1 Å². The slab was cut from a glass that the learned potential PET-MAD-S 1.6 quenched from the melt, and that r²SCAN+rVV10 relaxed to zero stress. Its lower part is held, and the cut bonds there are capped with H or OH. That potential chose which silanols to condense, and annealed the top, and r²SCAN+rVV10 then chose among several forms. This is one patch of 1.5 nm² of one glass, whose sites differ from each other and from other patches'. It has strained small rings, and hollows about 5 Å deep. All that, and any count in its name, describes the surface as it was first made. A further search with nothing added, on learned potentials and then in DFT, found a rearranged form, which is the start here. Its energy against the first, in eV a cell, is -1.62 in r²SCAN+rVV10, -2.00 in RPBE and -1.62 in rev-vdW-DF2. Back bonds broken: 3 Si–O. New ones: 2 Si–O. Atoms other than H, N, O, S and halogens that lie over 1.2 Å from the first places that they best match: 4 Si (up to 2.2 Å). Its top, from which heights count, lies 0.6 Å above the first form's. A real surface needn't have this form.", "search": "Basin hopping with short anneals, on the learned potentials PET-MAD-XS and PET-MAD-S (1.6), which have no spin, tried 6,505 structures, with the added atoms on the surface, in its bonds and beneath it. From the lowest, 200 more were tried on another learned potential. The lowest from a search that began on the surface as it was first made was a start and a candidate too. The lowest structures with other added elements were also tried here, first on a learned potential. The surface's own atoms could move, but none was added or lost beyond the exchange, which fixes only the net composition. A structure didn't count if a molecule had come off (but for a hydride that hydrogen bonds hold), if two like added atoms had bonded, if one lay among the held atoms, or if it stood over 6 Å above the starting top. DFT calculated 21 of them and relaxed 9, with PET-MAD-S choosing the optimiser's steps. The lowest in this cell needn't be the real surface's form, nor one that it can reach.", "known_errors": "This surface's values haven't been checked against measurements. On elemental metals, r²SCAN+rVV10 overbound 14 measured adatoms by a mean 12% of their bonds (0.41 eV), and RPBE erred by 5%. Against nine measured enthalpies of reactions among main-group gases, the bare electronic energies were off by a mean 2% (0.16 eV) in r²SCAN+rVV10, 8% in RPBE, 5% in rev-vdW-DF2 and 2% in HSE06. Against four of tungsten's fluorides, which also lack spin–orbit coupling, r²SCAN+rVV10 overbound by a mean 7% (0.9 eV). Removal energies haven't been checked against measurements, and aren't etch rates. They can jump by several eV between coverages, with how well the hole heals. Of about 1,600 whose remaining atoms another calculation also reached, a fifth were over 10% lower with the rest in its lowest known form. RPBE's removal energies can be far below the others'. In one test each on Si, TiN and HfO₂, relaxing the slabs in RPBE at its own volume raised them by 1, 5 and 19% (up to 0.65 eV), which closed under a fifth of that difference. A second search, twice as hard and from another seed, ended over 0.05 eV a cell above or below the first in 3 of 78 plain overlayers, and in 33 of 76 rebuilt layers. Those 33 differed by a median 3% of the mean reaction energy (0.04 eV), and four by over 10%. On the same structures and one k-point, VASP differed from our DFT code by a mean 0.7% in both 173 reaction energies (0.01 eV) and 100 removal energies (0.03 eV). Lower structures can still have been missed. A rebuilt layer's shift of levels depends on the structure that its search ended in, which all the methods share. In 76 such layers a second search moved it by a mean 22% (0.24 eV) in r²SCAN+rVV10, and by up to 2 eV, with a change of sign. It moved 78 plain overlayers' shifts by a mean 4%, and seven of those by 0.05 to 0.5 eV.", "lowest_structure_in_r²SCAN+rVV10": "Back bonds broken in the cell, besides those of the atoms that were exchanged: 1. Added atoms that lie beneath a neighbour: 0. Atoms other than H, N, O, S and halogens that lie over 1.2 Å from the starting places that they best match: 3 Si (up to 1.8 Å). New bonds among the surface's own atoms: 1 Si–O. New bonds to the starting surface's terminal groups aren't counted, though those can take part.", "reaction_energies_eV (negative is downhill)": [{"reaction": "OH(surface) + HCl(g) → Cl(surface) + H₂O(g)", "mean_from_the_starting_surface": {"r²SCAN+rVV10": 0.23, "RPBE": 0.21, "rev-vdW-DF2": 0.21, "HSE06": 0.23}, "methods_on_its_sign": "they agree", "mean_from_4_to_6_in_the_cell": {"r²SCAN+rVV10": 0.25, "RPBE": 0.32, "rev-vdW-DF2": 0.26, "HSE06": 0.29}}, {"reaction": "OH(surface) + 1/2 Cl₂(g) → Cl(surface) + 1/2 O₂(g) + 1/2 H₂(g)", "mean_from_the_starting_surface": {"r²SCAN+rVV10": 1.75, "RPBE": 1.67, "rev-vdW-DF2": 1.78, "HSE06": 1.87}, "methods_on_its_sign": "they agree"}], "taking_off_an_atom": {"about": "The energy to take one atom of the surface into the gas, alone or with ligands from within 5 Å. PET-MAD-S ranked up to 12 unlike atoms that have enough within that reach, mostly with only their own and the nearest others, and DFT relaxed what the easiest of those left behind. That had no further search, so each value is an upper bound on its reaction's energy in this cell. A lone atom was taken from a modified site. Bonds and moves are net changes, since a like atom can drop into the hole. Only these products were tried.", "from_this_surface": [{"leaves_as": "SiCl₄(g)", "its_unpaired_electrons_in_r²SCAN+rVV10": 0, "energy_eV": {"r²SCAN+rVV10": 8.91, "RPBE": 7.23, "rev-vdW-DF2": 8.21, "HSE06": 8.37}, "methods_on_the_sign": "they agree", "bonds_cut": {"Si–O": 3, "Si–Cl": 3}, "net_bonds_gained_by_the_rest": {"Si–O": 2}, "its_ligands": "It had 1 of its 4 ligands, and took 3 from other atoms.", "atoms_tried": 3, "largest_move_of_the_rest_Å": 4.24}]}, "the_modified_layer": {"about": "All in r²SCAN+rVV10, as means over each group. For the surface's own atoms, two numbers are the values before and after the modification. Bonds are judged by distance. A back bond joins two of the starting surface's atoms, other than H and terminal groups, and counts as broken once it's 25% longer or another atom has gone into it. ICOHP (more negative for a stronger covalent bond, and not a bond energy) and the bond order ICOBI come from our DFT code's own, still provisional projection, and compare only between bonds of the same elements. Bader's charges are left out where their basins are in doubt. Löwdin's depend on the projection, and show only trends.", "added_atoms": [{"atoms": "6 Cl, bonded to 1 Si", "height_over_those_Å": 1.47, "Bader_charge_e": -0.78, "Löwdin_charge_e": -0.22, "Cl–Si": {"length_Å": 2.017, "ICOHP_eV": -8.37, "ICOBI": 0.93}}], "lowest_and_highest_added_atom_over_the_starting_top_Å": [-2.01, -0.08], "mean_distance_to_the_nearest_like_added_atom_Å": {"Cl": 3.79}, "the_surface's_atoms": [{"atoms": "6 Si, bonded to 1 Cl of the added atoms", "rise_Å": -0.03, "Bader_charge_e": [3.35, 3.3], "change_of_Löwdin_charge_e": -0.16, "back_bonds_an_atom": {"before": 3.2, "kept": 2.7, "broken": 0.2, "lost_in_the_exchange": 0.3, "new": {"O": 0.2}}, "kept_back_bonds": {"to": "O", "length_Å": [1.627, 1.618], "ICOHP_eV": [-8.86, -8.76], "ICOBI": [0.748, 0.751]}}], "broken_back_bonds_in_the_cell": 1}, "levels_eV": {"about": "The edges are the highest filled and lowest empty levels on the mesh, from the vacuum over the top face. The whole slab's are often states of its untreated back, so the upper half's take only levels with a third or more of their weight above about the starting slab's middle, and can jump by 1 eV or more as a level crosses that share. They are a thin slab's, which may be surface states, and aren't the bulk's ionisation energy or electron affinity.", "edges": {"r²SCAN+rVV10": {"before": {"whole_slab": [-8.07, -1.61], "upper_half": [-8.07, -1.61]}, "after": {"whole_slab": [-8.54, -2.13], "upper_half": [-8.54, -2.13]}}, "HSE06": {"before": {"whole_slab": [-9.01, -1.45], "upper_half": [-9.01, -1.45]}, "after": {"whole_slab": [-9.25, -1.94], "upper_half": [-9.25, -1.6]}}}, "rise_of_the_vacuum_level_over_the_held_atoms'_potential": {"r²SCAN+rVV10": 0.65, "RPBE": 0.64, "rev-vdW-DF2": 0.61, "HSE06": 0.64}}, "other_structures": {"others_that_r²SCAN+rVV10_relaxed_to_within_0.01_to_0.2_eV_a_cell": 1, "some_with_other_sites_or_bonds (which needn't be the next lowest)": [{"r²SCAN+rVV10_energy_above_this_one_eV_a_cell": 0.24, "added_atoms": "6 Cl bonded to 1 Si. Broken bonds of the surface's own: 0."}]}, "structure": {"about": "Relaxed in r²SCAN+rVV10, in Cartesian Å, and without its 61 deepest atoms.", "cell": [[12.048, 0.0, 0.0], [-0.184, 12.041, 0.0], [0.0, 0.0, 30.0]], "added": ["Cl 2.53 6.38 13.07", "Cl 10.14 9.78 12.56", "Cl 6.71 3.00 12.37", "Cl 10.86 1.35 12.19", "Cl 5.64 8.23 11.67", "Cl 10.23 4.72 11.13"], "others": ["O 0.31 7.94 11.87", "Si 1.78 7.38 11.49", "Si 11.10 8.68 11.17", "O 2.74 8.62 11.11", "O 8.29 1.06 10.75", "O 4.29 10.73 10.75", "Si 6.91 1.94 10.68", "Si 4.18 9.13 10.60", "O 10.06 7.60 10.57", "O 5.61 1.00 10.48", "Si 9.88 1.01 10.45", "O 1.64 6.37 10.25", "O 11.69 9.56 9.95", "O 10.19 11.66 9.81", "Si 10.11 6.21 9.76", "Si 4.61 11.90 9.68", "O 6.94 2.98 9.41", "O 10.31 2.14 9.38", "O 3.38 0.38 9.09", "O 4.33 8.83 9.02", "Si 11.32 10.81 9.00", "O 8.71 6.02 8.95", "O 11.45 6.18 8.83", "Si 1.02 6.05 8.80", "O 0.64 11.60 8.71", "O 5.55 11.36 8.46", "O 6.66 7.80 8.45", "O 1.49 4.56 8.38"]}, "run_times": ["r²SCAN+rVV10 relaxation of the starting surface in our DFT code, with other functionals' single points, 2 runs (101 atoms): 621 to 780 s each on 16 vCPUs (AMD EPYC).", "r²SCAN+rVV10 relaxations of a gas in our DFT code, with other functionals' single points, 6 runs (2 to 5 atoms): 29 to 800 s each on 8 vCPUs (AMD EPYC).", "r²SCAN+rVV10 relaxations with the treatment undone, in our DFT code (101 atoms): 707 s on 16 vCPUs (AMD EPYC).", "HSE06 single points in our DFT code, from r²SCAN+rVV10's states, 2 runs (95 to 101 atoms): 789 to 945 s each on 32 vCPUs (AMD EPYC, Intel Xeon).", "basin hopping on the learned potentials PET-MAD-XS and PET-MAD-S (1.6), 2 runs (95 atoms): 1,194 to 1,614 s each on 16 vCPUs (AMD EPYC, Intel Xeon).", "random changes to structures, with no calculation: 7 s on 4 vCPUs (AMD EPYC).", "relaxations with a learned potential, and not DFT, 3 runs (95 atoms): 1 to 16 s each on one shared H100.", "r²SCAN+rVV10 relaxations of a coverage's candidates in our DFT code, with other functionals' single points (95 atoms): 2,191 s on 16 vCPUs (AMD EPYC).", "r²SCAN+rVV10 relaxations of the surfaces that products leave behind, in our DFT code, with other functionals' single points (90 atoms): 2,802 s on 16 vCPUs (Intel Xeon)."]}